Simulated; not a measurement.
{"formula": "Na3PO3S", "space_group": "R3c", "property": "effective masses", "method": {"name": "r²SCAN without spin–orbit coupling or phonons, as the bare bands' conductivity masses, averaged over each edge's carriers at 300 K", "program": "The DFT code and BoltzTraP2 26.3.1", "known_error": "We have no test on bands as narrow as its holes', whose masses depend strongly on the functional, and whose real carriers often hop as small polarons, while in our tests the electrons' masses of 12 semiconductors were 8% off HSE06's."}, "notes": ["A carrier's mass is the harmonic mean over directions.", "The distance to the next band is the least at one k-point, among the states within 0.1 eV of the edge.", "Coordinates of k are in the reciprocal axes of the conventional cell.", "The remaining notes are on the crystal's structure and ground state.", "The gap in r²SCAN is typically 20 to 30% too narrow, by our tests."], "structure": {"cell": {"a": 8.388, "c": 11.722}, "sites": [["Na", "18b", 0.0032, 0.3151, 0], ["P", "6a", 0, 0, 0.2862], ["O", "18b", 0.0037, 0.1765, 0.8254], ["S", "6a", 0, 0, 0.1075]], "relaxed_in": "r²SCAN", "starting_structure": "a calculated one from the Materials Project"}, "values": {"electron_mass_mₑ": 0.43, "electron_masses_by_direction_mₑ": {"in the ab plane": 0.45, "along c": 0.41}, "electron_density_of_states_mass_mₑ": 0.43, "effective_density_of_conduction_states_at_300_K_per_cm3": 7e+18, "conduction_bottom_at": "Γ", "distance_to_the_next_conduction_band_eV": 1.8, "hole_mass_mₑ": 5.8, "hole_masses_by_direction_mₑ": {"in the ab plane": 22, "along c": 2.4}, "hole_density_of_states_mass_mₑ": 17, "effective_density_of_valence_states_at_300_K_per_cm3": 1.7e+21, "valence_top_at": "near k = (0.17, 0.17, 0)", "distance_to_the_next_valence_band_eV": 0.0}, "ground_state": {"method": "r²SCAN", "program": "dft", "energy_above_hull_meV_per_atom": 0, "magnetic_order": "none"}, "notes_on_the_results": {"notes": ["The valence band comes within 0.02 eV of its top at Γ too."]}, "run_times": {"this_property": ["r²SCAN single point with band energies, 2 runs (16 atoms, 50 k-points): 7 s (bands at 3 k-points) and 18 s (bands at 35 k-points) on 4 vCPUs (Intel Xeon).", "r²SCAN single point with band energies, 4 runs (16 atoms, 50 k-points): from 16 s to 45 s (both of those: bands at 320 k-points) on 16 vCPUs (Intel Xeon), summing to 1.8 min.", "BoltzTraP2, band interpolation and Boltzmann transport (16 atoms, 5 bands, 389 irreducible k-points): 18 s on 4 vCPUs (Intel Xeon).", "Together these used 31 vCPU-minutes."]}}